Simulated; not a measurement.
{"formula": "Ba2Hf3O8", "space_group": "C2/m", "property": "point defect", "of": {"defect": "F on O's site", "site": ["O", "8j", 0.0947, 0.2153, 0.8855]}, "method": {"name": "HSE06 supercell at one k-point, with the atoms held where r²SCAN left them after a search in PBEsol, and corrected for its size", "program": "VASP 6.6.1, with our DFT code for the band gap and the permittivities, and pydefect 0.10.1 for the correction"}, "notes": ["VASP then ran HSE06 on four of the defect's structures and on the perfect cell, with the atoms held. Those are the states that were stable in r²SCAN or might become so, and the hybrid hasn't tested any other charge. The valence-band top is the perfect cell's highest level, moved by r²SCAN's step from its k-point to the true top, and the gap of 5.7 eV is HSE06's by our DFT code. These values leave out spin–orbit coupling, which hardly changes the ground state's gap.", "Only the nearest neighbours are listed, so longer bonds may be left out.", "The remaining notes are on the crystal's structure and ground state.", "The gap in r²SCAN is typically 20 to 30% too narrow, by our tests."], "caution": "Some of these results are doubtful; see the notes after them.", "values": {"host_band_gap_eV": 5.7, "stable_charges": null, "transition_levels": [{"charges": "+1/0", "above_valence_band_eV": null, "below_conduction_band_eV": null}, {"charges": "0/-1", "above_valence_band_eV": null, "below_conduction_band_eV": null}]}, "structure": {"cell": {"a": 12.556, "b": 6.561, "c": 5.521, "beta": 110.33}, "sites": [["Ba", "4i", 0.2811, 0, 0.8343], ["Hf", "2a", 0, 0, 0], ["Hf", "4h", 0, 0.2616, 0.5], ["O", "4i", 0.0907, 0, 0.402], ["O", "4i", 0.3995, 0, 0.5268], ["O", "8j", 0.0947, 0.2153, 0.8855]], "relaxed_in": "r²SCAN", "starting_structure": "a calculated one from the Alexandria database"}, "ground_state": {"method": "r²SCAN", "program": "our DFT code", "energy_above_hull_meV_per_atom": 104, "magnetic_order": "none"}, "notes_on_the_results": {"notes": ["Charges from +1 to −1 were calculated, in a supercell of 65 atoms whose images lie 10.2 Å apart. There, at one mean-value k-point, away from Γ, VASP relaxed 13 defect structures with PBEsol, and then, with r²SCAN, the best at each charge that the defect held. A relaxation stops, often at its first step in the second functional, once it is predicted to gain under 4 meV more in the first or 8 meV in the second, and that gain is counted. One that runs out of steps may have up to 50 meV left. The size correction (after Kumagai and Oba) uses a static permittivity of 11.3 to 19.7 by axis. Of three sites it is on the one that is lowest at a charge of +1, by 0.10 and 0.29 eV in PBEsol. Its other charges were started only there, and on another site its levels may differ.", "As the Fermi level rises through the gap, the defect's charge seems to go from +1 to 0, then −1. (+1/0) isn't settled: at a charge of 0, the study in r²SCAN, with self-interaction taken out, traps its electron, and the hybrid binds it less than that study does, and by under 0.6 eV if at all, on a structure from that study. Whatever that state's energy, the charges +1 and −1 cross 5.41 eV above the valence-band top and 0.29 eV below the conduction-band bottom, so the donor level is at least that deep. (0/−1) isn't settled: at a charge of 0, the study in r²SCAN, with self-interaction taken out, traps its electron, and the hybrid binds it less than that study does, and by under 0.6 eV if at all, on a structure from that study. The charge of −1 may not be stable at all, since the state at a charge of 0 may lie lower.", "Counting from the valence-band top, the study from r²SCAN's energies, in the same gap, has (+1/0) at 4.93 eV. That study's energy at a charge of 0 isn't plain r²SCAN's, whose self-interaction tends to spread a carrier. The trapped electron's energy is taken from its orbital, as calculated in the same structure without that carrier.", "At a charge of +1, it has 2 Hf at 2.24 Å, 2 Ba at 2.64 to 2.91 Å and 1 O at 2.67 Å, where O had 2 Hf at 2.07 Å, 2 Ba at 2.58 to 2.83 Å and 1 O at 2.71 Å. At a charge of −1, it has 2 Hf at 2.24 to 2.47 Å, 1 O at 2.58 Å and 2 Ba at 2.61 to 2.81 Å, where O had 2 Hf at 2.07 Å, 2 Ba at 2.58 to 2.83 Å and 1 O at 2.71 Å.", "With self-interaction taken out, the study in r²SCAN traps an electron 0.77 eV from the conduction-band bottom, at a charge of 0. Methods can differ by half an eV or more on such a carrier, even on one structure.", "These further numbers aren't settled. A state at a charge of 0 isn't counted, since a carrier is bound less than in r²SCAN with its self-interaction taken out. If it is counted, then by HSE06's own states, at +1, 0 and −1, (+1/0) lies 0.33 eV below the conduction-band bottom, and (0/−1) lies 0.26 eV below the conduction-band bottom.", "No starting structure put a second electron into the first one's distortion, so a state with two may lie lower than any here, which would deepen its level or add one.", "HSE06 often makes so wide a gap too narrow, by a few tenths of an eV or, in the widest, by over 2 eV, so levels may lie further from one edge or both than is given, and one just inside the true gap may be missed."], "on_the_method": {"known_error": "Twenty donors' levels were 0.13 eV from measured ones on average, but the eight deeper than 0.1 eV were 0.3 off and the worst 1.2."}}, "run_times": {"this_property": ["Our DFT code, r²SCAN single point (13 atoms, 48 k-points): 9 s on 4 vCPUs (Intel Xeon Platinum 8375C).", "Our DFT code, HSE06 single point with band energies (13 atoms, 30 k-points, bands at 5 k-points): 1.7 min on 16 vCPUs (Intel Xeon).", "Our DFT code, r²SCAN single point with band energies (13 atoms, 100 k-points, bands at 4 k-points): 18 s on 4 vCPUs (Intel Xeon).", "Our DFT code, r²SCAN DFPT Γ-point phonons, permittivity and Born charges with their ground state (13 atoms, 48 k-points, further k-points of its own for the field's response): 4 s on one H100 GPU.", "pydefect, finite-size charge corrections, 21 runs: 2 to 4 s each on 4 vCPUs, summing to 52 s.", "Its runs, timed or not, include those on the perfect crystal, and the semilocal search for the defect's structures."]}}